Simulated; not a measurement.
{"formula": "TlGa2F9", "space_group": "P321", "property": "spin–orbit splittings at the band edges", "method": {"name": "r²SCAN with spin–orbit coupling", "program": "dft", "known_error": "In our tests on 11 semiconductors with no atom heavier than tellurium, r²SCAN's split-off energies were typically 5% under the measured ones (in Carrier and Wei, arXiv:cond-mat/0403409), while its gaps are usually too narrow, and its spin splittings have had only one test against measurement (Sakano et al., arXiv:1205.3005)."}, "notes": ["The bands, and so the gap, were made self-consistent with spin–orbit coupling, with no atom moved.", "The remaining notes are on the crystal's structure and ground state.", "The gap of a halide in r²SCAN is typically 25 to 35% too narrow, by our tests."], "values": {"r²SCAN_gap_without_the_coupling_eV": 3.9, "r²SCAN_gap_with_the_coupling_eV": 3.9, "valence_top_at": "L", "conduction_bottom_at": "Γ", "valence_spin_splitting_meV": 0, "valence_spin_splitting_coefficient_α_eV_Å": 0.06, "conduction_spin_splitting_meV": 0, "conduction_spin_splitting_coefficient_α_eV_Å": "under 0.05"}, "structure": {"cell": {"a": 4.96, "c": 7.144}, "sites": [["Tl", "1a", 0, 0, 0], ["Ga", "2d", "1/3", "2/3", 0.35], ["F", "3f", 0.6265, 0, 0.5], ["F", "6g", 0.0343, 0.3533, 0.1928]], "relaxed_in": "r²SCAN", "starting_structure": "a calculated one, made by putting other elements into a structure from the Materials Project or the Crystallography Open Database and relaxing it with the learned potential PET-OMat"}, "ground_state": {"method": "r²SCAN", "program": "dft", "energy_above_hull_meV_per_atom": 25, "magnetic_order": "none"}, "notes_on_the_results": {"notes": ["Without the coupling, neither edge is a threefold level that lies clear of the other bands, so no split-off energy is given.", "Spins at the valence edge: the band's two branches lie within 1 meV of each other. Near L they part by 2αk, with a linear coefficient α of 0.06 eV Å roughly along [2 1 0] and next to nothing across it. The spins keep mostly to one axis, along [2 1 3]. Their component along it makes up 100% of their squared length, with each direction of k weighted by its splitting squared. The points that are equivalent to it, or nearly, have other axes, and over them all the share is 84%. Rashba's pattern makes up 52% of the spins' squared length, with the same weights.", "Spins at the conduction edge: the band's two branches lie within 1 meV of each other. Near Γ they have no splitting that is linear in k, or one with a coefficient under 0.05 eV Å."]}, "run_times": {"this_property": ["r²SCAN+SOC single point with band energies (12 atoms, 72 k-points, with a search for the band edges over many further k-points): 7 s on 16 vCPUs (AMD EPYC)."]}}